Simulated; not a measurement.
{"formula": "MoSe2", "space_group": "R3m", "property": "Seebeck coefficient against doping and temperature", "of": {"carriers": "electrons"}, "method": {"name": "Boltzmann equation at a constant relaxation time, on HSE06's bands with spin–orbit coupling, as our own script fitted them to its levels and r²SCAN's", "program": "The DFT code and BoltzTraP2 26.3.1", "known_error": "In our tests on 16 doped crystals with gaps under 1 eV in r²SCAN, it missed 66 measured coefficients by 20 μV/K in the median, and nine in ten by under 70."}, "notes": ["BoltzTraP2 interpolated the bands from 361 k-points that symmetry leaves distinct, and misses further points near the edges by about 1 meV.", "Each mass is that of one parabolic band with as many electrons and the same conductivity or Seebeck coefficient.", "The values without an axis are for grains of all orientations side by side.", "While one sign of carrier conducts, the coefficient depends on how the relaxation time changes with energy, and not on its length. The second set of values has scattering in proportion to the density of states, which in doped crystals missed measurements by more, nearly always falling short, and sometimes had the wrong sign.", "Doping only moves the Fermi level in the static crystal's bands, which is crude at 10²¹ per cm³. Phonon drag and polarons are left out, and whether the crystal can be so doped or so heated isn't calculated."], "caution": "Some of these results are doubtful; see the notes after them.", "values": {"net_doping_per_cm3": [1e+18, 1e+19, 1e+20, 1e+21], "seebeck_coefficient_microvolt_per_K": {"300 K": [-574, -379, -208, -84], "600 K": [-704, -506, -313, -143], "900 K": [-761, -565, -368, -183]}, "seebeck_coefficient_with_scattering_by_density_of_states_microvolt_per_K": {"300 K": [-464, -270, -107, -42], "600 K": [-596, -399, -212, -79], "900 K": [-664, -474, -281, -117]}, "seebeck_coefficient_by_axis_microvolt_per_K": {"a": {"300 K": [-580, -386, -216, -86], "600 K": [-709, -511, -317, -142], "900 K": [-760, -564, -367, -179]}, "c": {"300 K": [-563, -368, -194, -79], "600 K": [-694, -497, -305, -145], "900 K": [-763, -566, -371, -191]}}, "conductivity_over_relaxation_time_1e18_per_ohm_m_s": {"300 K": [0.047, 0.46, 4.5, 39], "600 K": [0.041, 0.41, 4.0, 36], "900 K": [0.035, 0.35, 3.5, 32]}, "conductivity_over_relaxation_time_by_axis_1e18_per_ohm_m_s": {"a": {"300 K": [0.045, 0.44, 4.4, 42], "600 K": [0.041, 0.41, 4.1, 37], "900 K": [0.036, 0.36, 3.6, 33]}, "c": {"300 K": [0.051, 0.5, 4.7, 35], "600 K": [0.04, 0.4, 3.9, 33], "900 K": [0.034, 0.34, 3.3, 30]}}, "undoped_seebeck_coefficient_microvolt_per_K": {"900 K": -114}, "undoped_seebeck_coefficient_with_scattering_by_density_of_states_microvolt_per_K": {"900 K": 493}, "undoped_seebeck_coefficient_by_axis_microvolt_per_K": {"a": {"900 K": -64}, "c": {"900 K": -237}}, "undoped_conductivity_over_relaxation_time_1e18_per_ohm_m_s": {"900 K": 0.0022}, "undoped_conductivity_over_relaxation_time_by_axis_1e18_per_ohm_m_s": {"a": {"900 K": 0.0024}, "c": {"900 K": 0.0019}}, "undoped_carriers_of_each_sign_per_cm3": {"900 K": 3.3e+16}, "fermi_level_above_the_conduction_band_bottom_eV": {"300 K": [-0.1, -0.04, 0.04, 0.15], "600 K": [-0.27, -0.15, -0.03, 0.13], "900 K": [-0.48, -0.3, -0.12, 0.09]}, "conductivity_mass_in_electron_masses": {"300 K": [0.61, 0.61, 0.63, 0.71], "600 K": [0.69, 0.7, 0.71, 0.78], "900 K": [0.8, 0.8, 0.81, 0.88]}, "seebeck_mass_in_electron_masses": {"300 K": [1.9, 1.9, 2.2, 2.9], "600 K": [2.6, 2.6, 2.6, 2.8], "900 K": [2.7, 2.7, 2.7, 2.8]}, "highest_power_factor_over_relaxation_time_1e10_W_per_m_K2_s": {"300 K": 29, "600 K": 73, "900 K": 110}, "doping_at_that_power_factor_per_cm3": {"300 K": 6e+20, "600 K": 9e+20, "900 K": 1e+21}, "seebeck_coefficient_at_that_power_factor_microvolt_per_K": {"300 K": -110, "600 K": -148, "900 K": -183}, "gap_of_these_bands_eV": 1.37}, "structure": {"cell": {"a": 3.308, "c": 19.604}, "sites": [["Mo", "3a", 0, 0, 0], ["Se", "3a", 0, 0, 0.2489], ["Se", "3a", 0, 0, 0.4178]], "relaxed_in": "r²SCAN+rVV10", "starting_structure": "a calculated one from the Open Quantum Materials Database"}, "ground_state": {"method": "r²SCAN+rVV10", "program": "dft", "energy_above_hull_meV_per_atom": 0, "magnetic_order": "none"}, "notes_on_the_results": {"notes": ["The bands are r²SCAN's, corrected by a fit to HSE06's own levels at 68 k-points. Near the edges the fit misses a point that is left out of it by about 4 meV, on average.", "The bands have a gap of 1.37 eV, against a gap of 1.00 eV in r²SCAN with spin–orbit coupling.", "Within 0.3 eV of their bottom, the conduction bands have minima at a point near k = (0.2, 0.19, 0.01) (6 valleys, with one spin), at a point near k = (0.19, 0.18, 0.01) (6 valleys, with one spin, 0.04 eV higher), at a point near k = (0.33, 0.33, 0.37) (2 valleys, with one spin, 0.09 eV higher) and at a point near k = (0.33, 0.33, 0.39) (2 valleys, with one spin, 0.13 eV higher). Here k is in the reciprocal axes of the conventional cell. Valleys with a barrier of under 15 meV between them count as one. Where the coupling parts the spins, a valley that is named for a point may lie beside it.", "The undoped values hang on the gap, and the coefficient above all on the assumption that electrons and holes have the same relaxation time. At 900 K the two sets disagree even in its sign, so the bands alone don't settle it. At 900 K they hold only for a perfect crystal, since a real one's defects can outnumber so few carriers. At 300 and 600 K the gap is too wide for the sums to give them.", "The highest power factor is sought among the dopings of 10¹⁷ to 10²¹ per cm³ that give the coefficient the carriers' own sign, and leave the Fermi level within 0.5 eV of the gap. At 900 K it is still rising at one of those limits.", "The remaining notes are on the crystal's structure and ground state.", "At its size, the gap in r²SCAN+rVV10 is typically 20 to 40% too narrow, by our tests, and can be under half the real one."]}, "run_times": {"this_property": ["r²SCAN single point, 2 runs (3 atoms): 2 s (196 k-points) and 7 s (722 k-points) on 4 vCPUs (AMD EPYC).", "r²SCAN single point with band energies, 3 runs (3 atoms, 196 k-points): from 3 s (bands at 19 k-points) to 6 s (bands at 112 k-points) on 4 vCPUs (AMD EPYC), summing to 13 s.", "r²SCAN+SOC single point with band energies, 4 runs (3 atoms, 196 k-points): from 9 s (bands at 20 k-points) to 18 s (bands at 92 k-points) on 4 vCPUs (AMD EPYC), summing to 56 s.", "r²SCAN+SOC single point with band energies (3 atoms, 196 k-points, bands at 201 k-points): 14 s on 16 vCPUs (AMD EPYC).", "Gaussian-process model of a hybrid's correction to the bands, 3 runs: 1 to 2 s each on 4 vCPUs (AMD EPYC), summing to 4 s.", "HSE06+SOC single point with band energies, 2 runs (3 atoms, 128 k-points, light settings): 2.2 min (bands at 20 k-points) and 4.0 min (bands at 28 k-points) on 16 vCPUs (AMD EPYC).", "BoltzTraP2, band interpolation and Boltzmann transport (3 atoms, 8 bands, 361 irreducible k-points): 9 s on 4 vCPUs (AMD EPYC).", "BoltzTraP2, band interpolation and search for valleys (3 atoms, 8 bands, 361 irreducible k-points): 6 s on 4 vCPUs (AMD EPYC).", "Together these used 1.8 vCPU-hours."]}}